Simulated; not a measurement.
{"formula": "YAu4", "space_group": "I4/m", "property": "relaxed structure and formation energy", "method": {"name": "r²SCAN", "program": "dft", "known_error": "On alloys and other crystals with few anions or none in our tests, it missed measured formation enthalpies by 0.05 eV per atom and volumes by 1.5% on average. Its competing phases and elements may have used any of our builds. Put on one zero, their energies agreed within 0.13 meV per atom in nine of ten, but about one magnetic run in fifty ended in another state."}, "notes": ["A learned potential took the relaxation's first steps, and DFT finished it. No distortion of lower symmetry was looked for, except any that an order of spins or orbitals brings, so the crystal may be unstable against one.", "The values with spin–orbit coupling rest on a further run, with no atom moved. All the others leave it out.", "The hull is built from a list of measured and predicted phases of these elements, in the same method. Most of those were relaxed by a learned potential and then loosely by DFT, which in a few left the potential's cell as it was.", "In our tests the cohesive energies of 22 transition metals missed by 0.4 eV per atom on average, and a compound carries its elements' errors in proportion.", "The states at the Fermi level are averaged over about 0.1 eV.", "The formation energy is relative to hcp Y (ferromagnetic in r²SCAN, unlike the real metal; the moments lower that metal by about 40 meV per Y atom) and fcc Au.", "Our list of phases has no other structure of this formula, so none was compared."], "values": {"formation_energy_eV_per_atom": -0.62, "energy_above_hull_meV_per_atom": 0, "cohesive_energy_eV_per_atom": 4.18, "band_gap_eV": 0.0, "states_at_fermi_level_per_eV_per_atom": 0.3, "unenhanced_sommerfeld_coefficient_mJ_per_K2_per_mol_of_atoms": 0.7, "density_g_per_cm3": 15.21, "volume_Å3_per_atom": 19.14, "magnetic_order": "none", "formation_energy_with_spin_orbit_eV_per_atom": -0.623, "band_gap_with_spin_orbit_eV": 0.0, "states_at_fermi_level_with_spin_orbit_per_eV_per_atom": 0.29, "dimensions_of_bonding": 3, "is_polar": false, "nearest_neighbours_Å": {"Au–Au": 2.98, "Y–Au": 3.0}, "neighbours": {"Y": "12 Au (8 at 3.00 and 4 at 3.02 Å) [cuboctahedron]", "Au": "9 Au (5 at 2.98, 2 at 3.02 and 2 at 3.03 Å) and 3 Y (2 at 3.00 and 1 at 3.02 Å) [cuboctahedron]"}, "lowest_mixture_of_other_formulas": [{"formula": "YAu3", "space_group": "Pmmn", "share_of_atoms": 0.533, "formation_energy_eV_per_atom": -0.759, "structure_is_from": "the Materials Project"}, {"formula": "YAu6", "space_group": "P4_2/ncm", "share_of_atoms": 0.467, "formation_energy_eV_per_atom": -0.448, "structure_is_by_analogy": true}], "energy_above_that_mixture_meV_per_atom": -6}, "structure": {"cell": {"a": 6.742, "c": 4.212}, "sites": [["Y", "2a", 0, 0, 0], ["Au", "8h", 0.1981, 0.4025, 0]], "relaxed_in": "r²SCAN", "before_relaxation": {"source": "a calculated one from the Open Quantum Materials Database", "space_group": "I4/m", "cell": {"a": 6.766, "c": 4.239}, "sites": [["Y", "2a", 0, 0, 0], ["Au", "8h", 0.1986, 0.4027, 0]]}}, "notes_on_the_results": {"notes": ["The relaxed crystal is itself among the listed phases, one built by analogy with a form of HoAu₄.", "No lower state came from starting with parallel spins."]}, "run_times": {"relaxation_and_ground_state": ["The learned potential PET-MAD, first guess at the structure, which DFT may not use (5 atoms): 12 s on 4 vCPUs (AMD EPYC).", "r²SCAN single point, 5 runs (5 atoms): from 6 s (320 k-points, light settings) to 14 s (1,215 k-points) on 4 vCPUs (AMD EPYC), summing to 49 s.", "r²SCAN relaxation (5 atoms, 384 k-points, 6 steps): 13 s on 4 vCPUs (AMD EPYC).", "r²SCAN single point with band energies (5 atoms, 500 k-points, bands at 366 k-points): 19 s on 4 vCPUs (AMD EPYC).", "r²SCAN single point with density of states (5 atoms, 7×7×7 k-mesh, 14×14×14 k-mesh for the density of states): 13 s on 4 vCPUs (AMD EPYC).", "r²SCAN+SOC single point with density of states (5 atoms, 7×7×7 k-mesh, 14×14×14 k-mesh for the density of states): 25 s on 16 vCPUs (AMD EPYC).", "Together these used 14 vCPU-minutes."]}}